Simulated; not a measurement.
{"material": "amorphous SiO₂/largely crystalline HfO₂ with an oxide layer of 75% W and 25% Ce", "family": "dipole layers between amorphous silica and largely crystalline hafnia", "design": {"dopant": "W", "codopant": "Ce", "share": 25}, "added_cations_1e14_per_cm2": {"Ce": 1.81, "W": 5.44}, "method": "Learned potentials made this structure. NEP89 quenched the two films, and PET-MAD relaxed them, and then, with every mass set to 25 u, melted the middle of the stack at 5000 K, held it at 3200 K for 4.5 ps, cooled it to 1400 K in 9 ps and then to 100 K, and relaxed it. r²SCAN at 500 eV (PAW, Γ point, dipole correction) then relaxed it for up to 12 steps, towards 0.12 eV/Å. Atoms tagged 0 stayed where the potentials put them, and those tagged 2 moved as one body. The undoped stacks' and crystalline oxides' values were calculated beforehand in the DFT code, with the same PAW files. A threshold shift is the vacuum step of a blank, which is the same stack with a layer of HfO₂, less this stack's.", "check_against_measurements": "This method missed its check: for six elements, differences between mean shifts were 0.32 V off, where 0.25 was allowed and predicting no change gives 0.44. That supports a large change's direction, and not its size. The other quantities are unchecked. No measured shift was compared for Ce. No measured shift was compared for W.", "limits": "There is no silicon channel, gate metal or fixed charge, and the layer was put at the interface by hand. The potentials have no explicit long-range electrostatics. PET-MAD's energies favour large dipoles more than r²SCAN's do, so it probably exaggerates differences between layers. The slab's free faces can set its gap. The melt's height is fixed by an assumed volume for each oxide, which the added thickness mostly repeats.", "note": "This is one small glass. Its step scatters from glass to glass by 0.6 to 1.2 V, depending on the layer, so only the mean of many is a prediction. A state's shares are as the DFT code divides it among the atoms, and another division would give other shares.", "zero_of_the_shifts": "The blank only adds HfO₂ to HfO₂, which should shift nothing, yet its vacuum step lies 0.26 ± 0.05 V from that of the stack with no layer, for an unknown cause. So the zero of these shifts is unsure by about that much, and those from the blank were mostly more negative than the measured ones.", "threshold_shift_of_all_cells_V": {"mean": -0.38, "standard_error": 0.066, "cells": 123, "mean_from_the_stack_with_no_layer": -0.108}, "r2SCAN": {"vacuum_step_hafnia_less_silica_eV": -0.296, "slab_gap_eV": 1.519, "highest_filled_state_shares": {"O": 0.96, "Si": 0.0, "Hf": 0.03, "W": 0.0, "Ce": 0.01}, "lowest_empty_state_shares": {"O": 0.04, "Si": 0.0, "Hf": 0.0, "W": 0.0, "Ce": 0.95}, "threshold_shift_V": -1.399, "largest_force_left_eV_per_angstrom": 0.36, "dopants": {"Ce": {"effective_coordination_number": 5.23, "oxygen_bond_angstrom": 2.234, "share_of_its_oxygens_on_Si": 0.17, "share_of_its_oxygens_on_Hf": 0.5}, "W": {"effective_coordination_number": 4.55, "oxygen_bond_angstrom": 1.834, "share_of_its_oxygens_on_Si": 0.11, "share_of_its_oxygens_on_Hf": 0.52}}, "Si_O_Si_bridges": 45, "oxygens_on_one_Si": 6, "O_O_bonds": 0}, "structure_from_the_learned_potentials": {"cell_angstrom": [10.5, 10.5, 31.0], "elements": "O O O O O Si Si O O O O O O O Si O O Si O O O Si Si Si Si O O Si O O O Si O Si O O O O O O O Si O O O Si O Si O O Si Si O O Si O Si O O Si Si O O O Si O Si O O Si O Si O O O O Hf Hf O Hf Hf O O O O O O O O Hf O O Hf Hf O Hf O Hf Hf O O O Hf O Hf Hf O Hf O Hf O O O O Hf O Hf Hf O Hf O Hf O Hf O O O O O O O O O O O O O O O Hf Hf Hf O O W O O W O O O O O W O O Ce O W O W O O O O Ce O O O O O O O W", "tags": "000100001100000111100001011101001111100100100110101111101101001110011110211212212211111222212122211111211222112122121222111211122212112221212112111111111111111111111111111111", "positions_angstrom": [[8.595, 2.858, 5.466], [7.49, 2.323, 7.776], [4.572, 2.184, 8.061], [5.215, 2.012, 13.147], [8.938, 7.068, 8.718], [7.246, 3.088, 6.367], [4.482, 1.883, 6.472], [7.182, 4.684, 6.65], [7.248, 3.664, 12.154], [3.716, 0.779, 9.959], [0.291, 10.341, 8.131], [3.583, 8.041, 6.014], [9.866, 8.601, 6.425], [5.073, 6.066, 6.578], [10.054, 2.414, 6.068], [9.863, 4.554, 11.823], [2.998, 3.039, 14.308], [5.055, 1.521, 9.443], [4.655, 4.338, 12.334], [5.875, 2.416, 5.788], [7.478, 7.368, 6.616], [3.532, 6.531, 6.618], [8.811, 2.454, 8.698], [4.014, 7.377, 13.333], [6.568, 6.095, 7.153], [8.568, 3.659, 9.748], [2.304, 9.458, 10.864], [3.825, 1.632, 13.983], [2.935, 6.519, 8.139], [3.474, 4.814, 10.078], [10.207, 0.818, 5.73], [3.209, 9.513, 6.602], [3.734, 6.732, 11.857], [10.329, 8.652, 11.906], [0.895, 9.462, 12.823], [2.832, 0.82, 12.952], [9.026, 1.145, 9.63], [2.65, 5.409, 5.805], [6.499, 6.269, 8.774], [5.553, 2.601, 10.52], [4.184, 0.282, 6.226], [2.167, 3.931, 6.346], [0.976, 5.623, 9.868], [8.343, 9.506, 8.243], [10.048, 2.59, 7.678], [7.652, 6.876, 9.717], [6.447, 10.172, 11.836], [9.527, 10.202, 9.14], [7.885, 5.903, 10.957], [0.786, 3.398, 5.642], [3.451, 5.171, 11.653], [2.452, 9.819, 12.474], [9.953, 9.344, 10.47], [4.726, 8.849, 10.197], [0.603, 5.552, 11.465], [2.064, 4.099, 7.98], [3.42, 9.701, 9.74], [3.67, 8.961, 13.11], [1.741, 9.798, 6.006], [8.378, 4.372, 11.188], [8.673, 8.107, 7.449], [3.147, 9.31, 8.204], [0.22, 7.088, 11.837], [2.907, 6.838, 14.365], [6.168, 9.524, 10.352], [3.262, 2.797, 5.941], [2.335, 5.307, 9.051], [7.23, 8.324, 10.295], [6.18, 0.315, 9.355], [5.687, 3.114, 12.048], [8.922, 8.703, 12.785], [0.245, 10.005, 6.541], [3.954, 2.722, 25.467], [7.528, 6.269, 18.576], [10.018, 6.995, 17.98], [1.512, 2.721, 25.528], [3.596, 1.164, 21.381], [2.662, 4.47, 25.102], [9.162, 7.97, 23.513], [1.223, 6.509, 19.404], [0.073, 6.22, 24.003], [9.203, 9.725, 25.463], [2.687, 6.062, 20.849], [10.415, 6.245, 21.972], [6.346, 7.218, 16.478], [4.828, 1.268, 19.811], [7.493, 4.126, 20.556], [9.202, 2.725, 25.466], [6.761, 2.722, 25.52], [2.661, 0.97, 25.101], [6.442, 0.973, 23.702], [5.051, 6.171, 21.898], [7.908, 4.472, 25.094], [3.749, 4.381, 21.408], [1.512, 9.719, 25.526], [0.075, 2.722, 23.997], [9.164, 0.979, 23.51], [9.353, 4.594, 21.247], [9.041, 0.863, 21.348], [7.298, 1.131, 20.389], [5.099, 2.729, 21.878], [8.518, 6.251, 15.85], [2.661, 7.969, 25.103], [0.709, 9.531, 18.18], [9.192, 7.922, 21.5], [5.323, 6.223, 23.993], [6.438, 4.473, 23.704], [7.908, 7.971, 25.095], [8.252, 0.836, 13.738], [2.364, 7.623, 16.097], [3.914, 0.973, 23.516], [0.133, 8.151, 20.12], [6.762, 6.223, 25.519], [3.955, 9.725, 25.473], [5.879, 9.161, 16.635], [3.913, 7.976, 23.516], [3.846, 7.895, 21.299], [7.911, 0.973, 25.093], [1.19, 0.971, 23.712], [0.077, 9.72, 23.996], [7.945, 6.404, 21.365], [6.283, 2.748, 19.637], [3.916, 8.737, 16.277], [5.324, 2.722, 23.994], [4.978, 9.978, 18.235], [10.332, 0.537, 19.898], [5.403, 7.808, 20.013], [1.188, 4.473, 23.716], [1.514, 6.22, 25.534], [3.957, 6.223, 25.47], [2.391, 0.569, 19.558], [6.762, 9.723, 25.521], [5.014, 4.457, 19.781], [2.351, 9.928, 21.765], [9.159, 4.478, 23.511], [3.91, 4.476, 23.513], [9.203, 6.222, 25.475], [9.873, 2.687, 21.787], [1.19, 7.967, 23.714], [6.403, 5.961, 20.191], [5.323, 9.723, 23.998], [6.216, 9.792, 19.934], [6.738, 0.506, 16.32], [6.439, 7.973, 23.704], [1.216, 9.808, 20.294], [8.995, 8.954, 16.482], [5.743, 2.377, 17.665], [2.892, 4.138, 15.8], [1.92, 4.924, 12.189], [8.039, 2.71, 18.382], [1.478, 5.119, 15.68], [4.152, 1.004, 15.411], [7.38, 3.353, 15.598], [7.57, 9.854, 13.267], [7.887, 9.368, 21.086], [0.064, 4.93, 19.741], [6.53, 5.632, 15.177], [4.984, 9.732, 21.68], [8.436, 7.36, 17.322], [0.934, 8.968, 15.576], [7.58, 2.035, 16.78], [5.505, 6.907, 13.755], [2.261, 6.553, 17.745], [2.497, 8.382, 19.824], [10.358, 9.765, 21.935], [3.719, 1.1, 17.616], [6.606, 9.214, 14.564], [2.546, 2.833, 21.303], [1.453, 0.911, 16.516], [2.82, 3.212, 17.305], [9.274, 1.12, 16.588], [4.43, 5.046, 15.883], [7.234, 8.869, 18.268], [0.145, 10.222, 16.677]]}, "structure_after_r2SCAN": {"cell_angstrom": [10.5, 10.5, 31.0], "elements": "O O O O O Si Si O O O O O O O Si O O Si O O O Si Si Si Si O O Si O O O Si O Si O O O O O O O Si O O O Si O Si O O Si Si O O Si O Si O O Si Si O O O Si O Si O O Si O Si O O O O Hf Hf O Hf Hf O O O O O O O O Hf O O Hf Hf O Hf O Hf Hf O O O Hf O Hf Hf O Hf O Hf O O O O Hf O Hf Hf O Hf O Hf O Hf O O O O O O O O O O O O O O O Hf Hf Hf O O W O O W O O O O O W O O Ce O W O W O O O O Ce O O O O O O O W", "tags": "000100001100000111100001011101001111100100100110101111101101001110011110211212212211111222212122211111211222112122121222111211122212112221212112111111111111111111111111111111", "positions_angstrom": [[8.595, 2.858, 5.466], [7.49, 2.323, 7.776], [4.572, 2.184, 8.061], [5.263, 1.995, 13.179], [8.938, 7.068, 8.718], [7.246, 3.088, 6.367], [4.482, 1.883, 6.472], [7.182, 4.684, 6.65], [7.263, 3.638, 12.118], [3.717, 0.786, 9.955], [0.291, 10.341, 8.131], [3.583, 8.041, 6.014], [9.866, 8.601, 6.425], [5.073, 6.066, 6.578], [10.054, 2.414, 6.068], [9.882, 4.57, 11.819], [3.157, 2.985, 14.539], [5.059, 1.512, 9.431], [4.632, 4.283, 12.318], [5.875, 2.416, 5.788], [7.478, 7.368, 6.616], [3.532, 6.531, 6.618], [8.811, 2.454, 8.698], [4.0, 7.388, 13.302], [6.568, 6.095, 7.153], [8.592, 3.667, 9.74], [2.316, 9.474, 10.866], [3.902, 1.572, 14.04], [2.935, 6.519, 8.139], [3.478, 4.796, 10.058], [10.207, 0.818, 5.73], [3.209, 9.513, 6.602], [3.825, 6.729, 11.806], [10.318, 8.684, 11.933], [0.922, 9.481, 12.822], [2.856, 0.85, 12.988], [9.011, 1.142, 9.621], [2.65, 5.409, 5.805], [6.499, 6.269, 8.774], [5.578, 2.556, 10.53], [4.184, 0.282, 6.226], [2.167, 3.931, 6.346], [0.985, 5.651, 9.87], [8.343, 9.506, 8.243], [10.048, 2.59, 7.678], [7.652, 6.876, 9.72], [6.599, 10.342, 11.664], [9.527, 10.202, 9.14], [7.894, 5.9, 10.951], [0.786, 3.398, 5.642], [3.481, 5.179, 11.629], [2.478, 9.847, 12.475], [9.953, 9.366, 10.482], [4.753, 8.88, 10.204], [0.614, 5.586, 11.47], [2.064, 4.099, 7.98], [3.432, 9.706, 9.744], [3.72, 8.99, 13.057], [1.741, 9.798, 6.006], [8.396, 4.372, 11.19], [8.673, 8.107, 7.449], [3.147, 9.31, 8.204], [0.197, 7.115, 11.842], [2.787, 6.888, 14.218], [6.202, 9.557, 10.282], [3.262, 2.797, 5.941], [2.335, 5.307, 9.051], [7.23, 8.325, 10.278], [6.146, 0.294, 9.214], [5.705, 3.094, 12.056], [8.917, 8.791, 12.816], [0.245, 10.005, 6.541], [3.572, 3.167, 25.461], [6.887, 6.5, 18.222], [9.39, 7.513, 18.412], [1.13, 3.166, 25.522], [3.309, 1.623, 21.378], [2.279, 4.915, 25.096], [8.78, 8.415, 23.508], [0.855, 6.913, 19.489], [-0.309, 6.665, 23.998], [8.82, 10.17, 25.458], [2.385, 6.483, 20.829], [10.063, 6.688, 21.949], [6.253, 7.862, 16.224], [4.575, 1.654, 19.772], [7.2, 4.537, 20.434], [8.82, 3.17, 25.46], [6.378, 3.168, 25.515], [2.278, 1.415, 25.095], [6.059, 1.418, 23.697], [4.755, 6.566, 21.857], [7.525, 4.917, 25.089], [3.461, 4.801, 21.381], [1.13, 10.164, 25.52], [-0.307, 3.167, 23.992], [8.782, 1.424, 23.504], [9.021, 5.04, 21.213], [8.736, 1.335, 21.34], [6.986, 1.553, 20.389], [4.753, 3.144, 21.88], [8.371, 6.629, 15.985], [2.279, 8.414, 25.098], [0.376, 9.954, 18.206], [8.859, 8.374, 21.488], [4.941, 6.668, 23.988], [6.055, 4.918, 23.698], [7.526, 8.416, 25.09], [8.353, 1.035, 13.611], [2.088, 7.631, 15.973], [3.532, 1.418, 23.51], [-0.064, 8.627, 20.256], [6.379, 6.668, 25.513], [3.572, 10.17, 25.467], [5.396, 9.636, 16.348], [3.53, 8.421, 23.511], [3.583, 8.27, 21.279], [7.528, 1.418, 25.087], [0.807, 1.416, 23.706], [-0.306, 10.165, 23.991], [7.666, 6.852, 21.096], [6.045, 3.138, 19.515], [3.647, 8.692, 16.214], [4.941, 3.167, 23.989], [4.666, 10.321, 18.115], [10.108, 1.045, 19.927], [5.118, 8.233, 19.98], [0.805, 4.918, 23.71], [1.132, 6.665, 25.528], [3.575, 6.668, 25.464], [2.162, 0.98, 19.54], [6.38, 10.168, 25.516], [4.703, 4.801, 19.732], [1.937, 10.508, 21.835], [8.777, 4.923, 23.505], [3.528, 4.921, 23.508], [8.82, 6.667, 25.469], [9.532, 3.138, 21.793], [0.807, 8.412, 23.709], [6.074, 6.348, 20.017], [4.941, 10.168, 23.992], [5.887, 10.214, 19.915], [6.693, 0.79, 16.365], [6.057, 8.418, 23.699], [0.927, 10.277, 20.351], [8.852, 9.314, 16.407], [5.536, 2.724, 17.567], [2.826, 4.332, 15.796], [1.945, 4.965, 12.175], [7.872, 2.967, 18.364], [1.399, 5.306, 15.591], [4.23, 0.776, 15.383], [7.311, 3.63, 15.552], [7.62, 10.066, 13.177], [7.54, 9.77, 21.0], [-0.206, 5.279, 19.754], [6.493, 5.92, 15.46], [4.627, 10.168, 21.641], [8.04, 7.936, 17.387], [0.785, 9.115, 15.597], [7.545, 2.308, 16.734], [5.466, 6.938, 13.811], [1.722, 6.903, 17.753], [2.265, 8.878, 19.874], [9.963, 10.228, 21.944], [3.451, 1.49, 17.745], [6.466, 9.612, 14.383], [2.246, 3.267, 21.236], [1.427, 1.092, 16.401], [2.613, 3.573, 17.374], [9.236, 1.465, 16.5], [4.252, 5.362, 16.002], [6.961, 9.266, 18.244], [0.03, 10.482, 16.596]]}, "run_times": ["melt and quench of 2 cells with the learned potential PET-MAD, 64 runs (174 atoms): 2,205 to 5,605 s each on 4 vCPUs (AMD EPYC, Intel Xeon).", "r²SCAN relaxation, 128 runs (174 atoms): 479 to 16,549 s each on 16 vCPUs (AMD EPYC, Intel Xeon).", "HSE06 single point, 4 runs (174 atoms): 662 to 1,140 s each on 16 vCPUs (AMD EPYC, Intel Xeon)."]}